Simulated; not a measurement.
{"formula": "CuSbF6", "space_group": "P-31c", "property": "plasma frequency and Fermi velocity", "method": {"name": "r²SCAN", "program": "The DFT code and BoltzTraP2 26.3.1", "known_error": "In our tests on 28 metals, its plasma frequencies missed the measured ones by 13% in the median and were mostly too high, most of all in the magnets Fe and FeSn, at 1.7 and 2.6 times the measured."}, "notes": ["BoltzTraP2 interpolated the bands from 315 irreducible k-points. The sums over the Fermi surface are at 300 K, without spin–orbit coupling. The plasma frequency is Drude's, unscreened. All electrons are taken to have one mean free path λ, which isn't calculated. Correlations that make electrons heavier are left out.", "The remaining notes are on the crystal's structure and ground state.", "r²SCAN puts Cu's and Ag's filled d levels too high, so such a compound's gap is typically 1 to 2 eV too narrow, and can close."], "caution": "Some of these results are doubtful; see the notes after them.", "values": {"plasma_frequency_eV": 0.57, "rms_fermi_velocity_1e5_m_per_s": 1.32, "resistivity_times_mean_free_path_1e-16_ohm_m2": 315, "lowest_plasma_frequency_eV": 0.56, "highest_plasma_frequency_eV": 0.58, "resistivity_times_mean_free_path_along_best_axis_1e-16_ohm_m2": 280, "resistivity_times_mean_free_path_along_worst_axis_1e-16_ohm_m2": 337}, "structure": {"cell": {"a": 5.157, "c": 9.758}, "sites": [["Cu", "2c", "1/3", "2/3", 0.25], ["Sb", "2b", 0, 0, 0], ["F", "12i", 0.0345, 0.3204, 0.1158]], "relaxed_in": "r²SCAN", "starting_structure": "a calculated one from the Alexandria database"}, "ground_state": {"method": "r²SCAN", "program": "dft", "energy_above_hull_meV_per_atom": 62, "magnetic_order": "none"}, "notes_on_the_results": {"notes": ["The plasma frequency is 0.58 eV in the ab plane and 0.56 along c, with a root mean square of 0.57. On their own k-mesh, these sums have 0.10 states per eV and atom at the Fermi level.", "The resistivity times λ is 337 × 10⁻¹⁶ Ω m² in the ab plane and 280 along c, with a harmonic mean of 315.", "In this method it has few carriers, whose number rests on a slight overlap of the bands, so these figures are only rough.", "The remaining notes are on the crystal's structure and ground state.", "Spin–orbit coupling takes the ground state's density of states at the Fermi level from 0.12 to 0.00 per eV per atom."]}, "run_times": {"this_property": ["r²SCAN single point with band energies, 5 runs (16 atoms, 256 k-points): from 11 s (bands at 126 k-points) to 23 s (bands at 320 k-points) on 16 vCPUs (AMD EPYC), summing to 78 s.", "BoltzTraP2, band interpolation and Boltzmann transport, 3 runs (16 atoms, 6 bands): from 2 s (50 irreducible k-points) to 4 s (315 irreducible k-points) on 4 vCPUs (AMD EPYC), summing to 9 s.", "Together these used 21 vCPU-minutes."]}}